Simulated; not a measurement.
{"material": "amorphous Ta₆₅N₃₅", "nominal_atomic_percent": {"N": 35, "Ta": 65}, "how_its_cells_were_made": "The learned potential PET-MAD-S 1.6 cooled 6 melts of about 100 atoms (starting temperature 4300 to 4500 K) at 97 to 300 K/ps, with its pressure corrected to DFT's, to 45% of their starting temperature, and then to 300 K in a few ps. VASP, in r²SCAN at one k-point, without spin, then relaxed each glass's atoms and volume at 0 K. Springs keep nitrogen atoms from pairing while a cell is hot, so a real melt might lose that nitrogen as gas. So fast a quench leaves more disorder than a real glass has, and the composition may really crystallise or unmix.", "cell": "Number 3 of 6. One cell's values scatter about the glass's.", "atoms_in_the_cell": {"N": 35, "Ta": 65}, "structure": {"method": "A learned potential's quench, relaxed in r²SCAN by VASP.", "cubic_cell_side_angstrom": 11.174, "positions_angstrom": {"N": [[3.03, 10.69, 8.85], [7.16, 2.63, 7.37], [10.34, 3.41, 2.21], [0.34, 5.88, 5.58], [10.75, 1.08, 7.27], [8.22, 10.8, 7.37], [6.64, 10.67, 4.75], [10.85, 0.65, 1.3], [1.5, 5.32, 2.67], [7.64, 6.07, 5.61], [8.02, 1.54, 1.67], [4.24, 9.38, 0.38], [9.14, 7.99, 10.21], [10.49, 8.91, 1.59], [10.0, 9.4, 5.67], [0.5, 9.79, 9.28], [2.02, 3.92, 5.91], [2.86, 7.9, 9.68], [10.9, 5.76, 0.04], [7.44, 4.84, 10.86], [7.31, 8.04, 7.94], [1.03, 3.32, 8.35], [9.18, 5.66, 8.79], [5.26, 4.54, 1.48], [9.51, 3.76, 5.25], [8.35, 10.19, 0.18], [9.53, 1.05, 3.94], [6.88, 2.35, 4.36], [1.29, 0.03, 3.8], [1.96, 2.39, 2.19], [1.46, 8.28, 3.0], [5.49, 8.23, 2.82], [4.98, 3.28, 5.79], [9.53, 2.91, 9.59], [5.54, 6.53, 9.36]], "Ta": [[10.77, 4.88, 3.83], [8.74, 8.05, 1.04], [0.14, 1.68, 3.16], [6.26, 9.57, 6.64], [10.4, 10.1, 7.66], [10.45, 10.73, 10.62], [9.24, 4.97, 1.12], [4.77, 9.8, 4.15], [10.25, 8.54, 3.7], [7.53, 6.65, 9.93], [3.81, 7.88, 6.18], [9.25, 1.17, 8.72], [0.92, 10.1, 2.0], [1.54, 1.34, 0.42], [0.13, 3.01, 6.37], [3.04, 2.26, 6.53], [1.87, 8.73, 8.05], [8.55, 2.99, 3.39], [8.38, 6.18, 3.59], [5.2, 3.44, 7.92], [4.0, 1.4, 9.72], [5.4, 3.76, 3.56], [2.09, 9.45, 4.62], [7.87, 3.94, 8.83], [9.71, 2.27, 0.36], [5.02, 10.13, 9.58], [1.84, 6.61, 4.3], [9.08, 10.86, 2.12], [7.14, 0.73, 10.91], [4.23, 0.11, 1.13], [9.61, 5.43, 6.65], [6.37, 9.41, 1.0], [3.63, 10.72, 6.85], [8.46, 7.92, 6.18], [1.02, 0.53, 5.8], [3.71, 6.25, 8.44], [3.34, 5.57, 1.58], [6.96, 3.32, 1.1], [0.92, 4.07, 1.07], [7.38, 9.0, 3.54], [10.44, 7.3, 8.84], [3.43, 8.34, 2.14], [7.17, 4.01, 5.77], [5.79, 6.86, 4.54], [1.37, 5.33, 7.36], [4.56, 7.5, 10.81], [6.33, 0.83, 2.84], [6.26, 6.5, 1.71], [2.22, 3.67, 3.86], [8.0, 9.56, 9.23], [5.31, 4.69, 10.44], [1.66, 6.43, 10.46], [3.84, 2.84, 1.32], [3.91, 5.03, 5.81], [0.4, 6.96, 1.69], [0.11, 7.84, 6.21], [10.78, 4.44, 9.54], [6.23, 6.36, 7.36], [6.51, 0.83, 8.19], [2.29, 9.85, 10.66], [2.54, 3.67, 9.73], [1.33, 0.98, 8.7], [8.69, 10.84, 5.15], [3.25, 0.98, 3.74], [5.57, 1.27, 5.52]]}}, "density": {"method": "The volume that VASP's r²SCAN gave after the learned potential's quench.", "known_error": "Against 31 measured amorphous metals it was 3% high on average, and its root-mean-square error in a change was 9%.", "g_per_cm3": 14.6}, "resistivity": {"method": "Calculated by the Kubo–Greenwood formula, in r²SCAN without spin, by our plane-wave PAW DFT code, at 500 eV on a shifted 3×3×3 mesh. The formula's delta function is broadened to a half-width of 0.1 eV at 1/e of its height. The conductivity is averaged over the axes. The structure is VASP's relaxed one, with no thermal motion, so the temperature enters only by the Fermi function. Spin–orbit coupling, localisation beyond the cell, and a real sample's impurities, voids and surfaces are left out.", "known_error": "It narrowly missed our bar on 93 measured amorphous metals with under 40% of Mn, Fe and Co. It was about 10% low on average, and the root-mean-square error of the logarithm was 26% (32% among films), against 53% for one constant. By a split made afterwards, the 71 that are based on transition metals give 21% against 28%, with 83% of clearly different pairs in the right order, where our bar is 85%. All ten that measure over 300 µΩ cm came out at 0.4 to 0.7 of that. Only one of the 93 held nitrogen, and none was a boride or phosphide of an early transition metal.", "cautions": ["Some of these results are doubtful; see the notes after them."], "at_300_k_microohm_cm": 230.0, "at_other_broadenings_microohm_cm": {"0.05 eV": 228.0, "0.2 eV": 227.0, "0.4 eV": 214.0}, "notes_on_the_results": {"cautions": ["In this cell, the program found no broadening at which the conductivity is level at 300 K.", "The ten checked alloys that were calculated at over 200 µΩ cm came out at 0.5 to 1.4 of their measured values, and mostly too low."]}}, "density_of_states": {"method": "Our sums over the same levels, in r²SCAN without spin, by our plane-wave PAW DFT code, each broadened by exp(−x²/s²) with s = 0.15 eV, and counting both spins.", "known_error": "It wasn't checked against measurements. A measured Sommerfeld coefficient is larger than the bare one, by the electrons' coupling to vibrations and spins.", "at_the_fermi_level_per_ev_and_atom": 0.39}, "run_times": ["r²SCAN ground state and Kubo–Greenwood sums in our DFT code (100 atoms): 214 s on 16 vCPUs (AMD EPYC)."]}